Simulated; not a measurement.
{"formula": "CeY3N4", "space_group": "P2/c", "property": "magnetic ground state among collinear orders", "method": {"name": "r²SCAN", "program": "dft", "known_error": "On compounds of Ce, Yb and the actinides in our tests, it told rightly whether a magnet has a net moment or is an antiferromagnet in 29 of 41, and gave moments to 30 of 43 that have no magnetic order. Its competing phases and elements may have used any of our builds. Put on one zero, their energies agreed within 0.13 meV per atom in nine of ten, but about one magnetic run in fifty ended in another state."}, "notes": ["The moments are spins alone, and a site's is that within a sphere whose radius is about 0.4 of its atom's shortest bond.", "r²SCAN leaves the 4f electron of trivalent Ce at the Fermi level, which can make an insulator a metal. A partly filled 4f shell has several states in r²SCAN, and a calculation can end in one that is up to 0.1 eV per atom above the lowest.", "r²SCAN can give a metal moments that are too large, or that the real one lacks, and can choose the wrong order.", "The moment on Ce is the spin alone, without the orbital moment, which opposes the spin and is usually larger."], "caution": "Some of these results are doubtful; see the notes after them.", "structure": {"cell": {"a": 6.052, "b": 6.987, "c": 6.047, "beta": 109.48}, "sites": [["Ce", "2e", 0, 0.1268, 0.25], ["Y", "2e", 0, 0.6231, 0.25], ["Y", "2f", 0.5, 0.377, 0.25], ["Y", "2f", 0.5, 0.8727, 0.25], ["N", "4g", 0.2519, 0.1265, 0.0005], ["N", "4g", 0.2508, 0.3757, 0.5]], "relaxed_in": "r²SCAN", "starting_structure": "a calculated one from the Alexandria database"}, "values": {"magnetic_order": "antiferromagnetic", "kind_of_order_is_decided_in_this_method": false, "net_moment_μB_per_formula_unit": 0.0, "site_moments_μB": {"Ce": [0.45, -0.45]}, "list_of_orders": [{"order": "the ground state's order (spins opposed in none of the Ce–Ce pairs at 3.50 Å, all at 6.03 Å and 2/3 at 6.05 Å)", "energy_meV_per_magnetic_atom": -6.4}, {"order": "spins opposed in none of the Ce–Ce pairs at 3.50 Å, all at 6.03 Å and none at 6.05 Å", "energy_meV_per_magnetic_atom": -5.0}, {"order": "spins opposed in none of the Ce–Ce pairs at 3.50 Å, none at 6.03 Å and 2/3 at 6.05 Å", "energy_meV_per_magnetic_atom": -2.8}, {"order": "parallel spins", "energy_meV_per_magnetic_atom": 0}, {"order": "spins opposed in all of the Ce–Ce pairs at 3.50 Å, all at 6.03 Å and 1/3 at 6.05 Å", "energy_meV_per_magnetic_atom": 10.3}]}, "ground_state": {"method": "r²SCAN", "program": "dft", "energy_above_hull_meV_per_atom": 11}, "notes_on_the_results": {"notes": ["By their coarse meshes of k-points, the list's energies can be several meV off.", "The magnetic order is undecided, since the lowest states are too close to rank with confidence. One of them has a net moment of 0.5 μB per formula unit, and the values are for another. Spins are parallel out to 3.50 Å, and opposed in all of the Ce–Ce pairs at 6.03 Å and in 2/3 at 6.05 Å. The spins form (110) layers 1.1 to 3.3 Å apart, two up and two down.", "This is the lowest state found from 13 collinear starts. The list's distances and energies, per Ce, are from rougher runs with fewer k-points, on the structure relaxed from parallel spins. With the full k-points, and relaxed only where that promised a gain, this state lies 2.1 meV per Ce below parallel spins. Relaxing this order promised next to no gain, so its structure is the one to which the parallel start relaxed. The list leaves out further states, from +4.0 up."]}}